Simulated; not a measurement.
{"formula": "Y2SnSe4", "space_group": "Fd-3m", "property": "Mössbauer parameters", "of": {"nucleus": "119Sn"}, "method": {"name": "r²SCAN+rVV10", "program": "dft", "known_error": "In our tests its isomer shifts missed 27 measured ones by 0.12 mm/s on average, and its splittings were typically a quarter off, and too large for tin(II)."}, "notes": ["The parameters are for atoms at rest. Velocities are for the γ ray of 23.87 keV.", "The isomer shift is against CaSnO₃ or SnO₂, from the density at the nucleus by a straight line that is fitted to the measured shifts of 27 sites. How well it ranks similar crystals hasn't been tested.", "The values leave out spin–orbit coupling.", "The remaining notes are on the crystal's structure and ground state.", "The gap in r²SCAN+rVV10 is typically 20 to 30% too narrow, by our tests."], "structure": {"origin_choice": 2, "cell": {"a": 11.976}, "sites": [["Y", "16c", 0, 0, 0], ["Sn", "8b", 0.375, 0.375, 0.375], ["Se", "32e", 0.2386, 0.2386, 0.2386]], "relaxed_in": "r²SCAN+rVV10", "starting_structure": "a calculated one from the Open Quantum Materials Database"}, "values": {"sites": {"Sn": {"isomer_shift_mm_per_s": 3.82, "quadrupole_splitting_mm_per_s": 0}}}, "ground_state": {"method": "r²SCAN+rVV10", "program": "dft", "energy_above_hull_meV_per_atom": 84, "magnetic_order": "none"}, "notes_on_the_results": {"notes": ["By Löwdin's projections, Sn's valence shell holds 1.89 s and 1.60 p electrons. These counts move charge from anions to cations, so they compare only between sites with like neighbours, and to about 0.03 electron. In a few test crystals an s electron was worth about +3.6 mm/s of shift, and a p electron −0.4."]}, "run_times": {"this_property": ["r²SCAN+rVV10 single point with electric field gradients (14 atoms, 5×5×5 k-mesh): 22 s on 4 vCPUs (AMD EPYC).", "r²SCAN+rVV10 single point (14 atoms, 5×5×5 k-mesh): 61 s on 4 vCPUs (Intel Xeon).", "Together these used 5.5 vCPU-minutes."]}}